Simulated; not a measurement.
{"formula": "Ba4AlSbO8", "space_group": "Cmmm", "property": "elastic stiffness", "method": {"name": "r²SCAN, from the stresses under strains of about 1% with the atoms relaxed, at 0 K", "program": "dft", "known_error": "In our tests of r²SCAN on semiconductors and insulators without moments, the bulk modulus was typically 6% from the measured one (167 crystals), and the shear modulus 4%, mostly too high (57)."}, "notes": ["The constants are the independent ones, in Voigt's notation, with x along a and y in the plane of a and b.", "The first three moduli are a polycrystal's, as Hill's means of Reuss's and Voigt's bounds, and they give the sound speeds and the Debye temperature. The hydrostatic bulk modulus is a single crystal's, in the limit of zero pressure. The minimum conductivity is Cahill's estimate of what vibrations alone would carry in the same solid fully disordered, at high temperature, and isn't the crystal's.", "An elastically stable crystal can still have unstable vibrations.", "The values leave out spin–orbit coupling.", "The remaining notes are on the crystal's structure and ground state.", "The gap in r²SCAN is typically 20 to 30% too narrow, by our tests."], "structure": {"cell": {"a": 5.702, "b": 13.236, "c": 5.696}, "sites": [["Ba", "4i", 0, 0.3521, 0], ["Ba", "4j", 0, 0.1441, 0.5], ["Al", "2a", 0, 0, 0], ["Sb", "2c", 0.5, 0, 0.5], ["O", "4i", 0, 0.1434, 0], ["O", "4j", 0, 0.3487, 0.5], ["O", "8o", 0.2512, 0, 0.2513]], "relaxed_in": "r²SCAN", "starting_structure": "a calculated one, made by putting other elements into a structure from the Materials Project or the Crystallography Open Database and relaxing it with the learned potential PET-OMat"}, "values": {"bulk_modulus_GPa": 104, "shear_modulus_GPa": 51.3, "young_modulus_GPa": 132, "poisson_ratio": 0.29, "elastically_stable": true, "elastic_constants_GPa": {"C11": 206, "C12": 71.4, "C13": 29.6, "C22": 183, "C23": 69.7, "C33": 205, "C44": 41.4, "C55": 43.8, "C66": 40.5}, "density_g_per_cm3": 6.38, "hydrostatic_bulk_modulus_GPa": 104, "bulk_modulus_bounds_GPa": [104, 104], "shear_modulus_bounds_GPa": [49.1, 53.4], "universal_anisotropy_index": 0.44, "bulk_over_shear_modulus": 2.03, "young_moduli_along_x_y_z_GPa": [178, 141, 179], "linear_compressibilities_along_x_y_z_per_TPa": [3.38, 2.84, 3.42], "longitudinal_sound_speed_km_per_s": 5.2, "transverse_sound_speed_km_per_s": 2.83, "mean_sound_speed_km_per_s": 3.16, "debye_temperature_K": 379, "minimum_lattice_thermal_conductivity_W_per_m_K": 0.98}, "ground_state": {"method": "r²SCAN", "program": "dft", "energy_above_hull_meV_per_atom": 0, "magnetic_order": "none"}, "run_times": {"this_property": ["r²SCAN relaxation in a fixed cell for the elastic constants, 7 runs (14 atoms, 96 k-points): from 7 s (1 step) to 16 s (5 steps) on 16 vCPUs (AMD EPYC), summing to 95 s."]}}